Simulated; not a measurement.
{"formula": "AgSbO3", "space_group": "Fd-3m", "property": "the gap and the moments in a hybrid functional", "method": {"name": "a hybrid functional, starting from the crystal as relaxed in r²SCAN", "program": "dft", "settings": {"hybrid": "r2SCANh"}, "run_in": "r²SCANh", "as_run": ["The DFT code calculated the crystal as relaxed in r²SCAN, with no atom moved, in r²SCANh, which has 10% exact exchange at every range, with the rest of exchange and correlation from r²SCAN."], "in_general": "Bands and any moments are made self-consistent in the hybrid from the ground state's magnetic order, with atoms held and without spin–orbit coupling. The less a crystal screens, the more exact exchange it needs. In our tests against 125 nonmagnetic solids' measured gaps, HSE06 was mostly nearer where PBE0 gave under 5 eV, which averaged 0.5 too wide. PBE0 was nearer above. Beyond 6.5 eV both fell short. The DFT code gives the levels and the moments, and our own scripts find the band edges among them."}, "notes": ["The DFT code calculated the crystal as relaxed in r²SCAN, with no atom moved, in r²SCANh, which has 10% exact exchange at every range, with the rest of exchange and correlation from r²SCAN."], "values": {"band_gap_by_r²SCANh_in_eV": 1.84}, "structure": {"origin_choice": 2, "cell": {"a": 10.285}, "sites": [["Ag", "16c", 0, 0, 0], ["Sb", "16d", 0.5, 0.5, 0.5], ["O", "48f", 0.4257, 0.125, 0.125]], "relaxed_in": "r²SCAN", "starting_structure": "a measured one from the Crystallography Open Database"}, "notes_on_the_results": {"notes": ["Band gap (r²SCANh): 1.84 eV, direct, at Γ. The valence bands are as high at L, to within 0.01 eV. r²SCAN's own gap is 0.95 eV, and direct."]}, "run_times": {"this_calculation": ["r²SCANh single point (20 atoms, 4×4×4 k-mesh): 30 s on 16 vCPUs (Intel Xeon).", "r²SCANh single point with band energies (20 atoms, 4×4×4 k-mesh, bands at 1 k-point): 31 s on 16 vCPUs (AMD EPYC).", "Together these used 16 vCPU-minutes."]}}